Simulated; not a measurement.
{"formula": "Na2AgCaBr5", "space_group": "Cmc2_1", "property": "spin–orbit splittings at the band edges", "method": {"name": "r²SCAN with spin–orbit coupling", "program": "dft", "known_error": "In our tests on 11 semiconductors with no atom heavier than tellurium, r²SCAN's split-off energies were typically 5% under the measured ones (in Carrier and Wei, arXiv:cond-mat/0403409), while its gaps are usually too narrow, and its spin splittings have had only one test against measurement (Sakano et al., arXiv:1205.3005)."}, "notes": ["The bands, and so the gap, were made self-consistent with spin–orbit coupling, with no atom moved.", "The remaining notes are on the crystal's structure and ground state.", "r²SCAN+rVV10 puts Cu's and Ag's filled d levels too high, so such a compound's gap is typically 1 to 2 eV too narrow, and can close."], "caution": "The crystal's structure or ground state is in some doubt; see the notes after the results.", "values": {"r²SCAN_gap_without_the_coupling_eV": 3.36, "r²SCAN_gap_with_the_coupling_eV": 3.33, "valence_top_at": "Γ", "conduction_bottom_at": "Γ", "valence_spin_splitting_meV": 0, "valence_spin_splitting_coefficient_α_eV_Å": 0.09, "conduction_spin_splitting_meV": 0, "conduction_spin_splitting_coefficient_α_eV_Å": "under 0.05"}, "structure": {"cell": {"a": 4.168, "b": 17.702, "c": 14.175}, "sites": [["Na", "4a", 0, 0.0722, 0], ["Na", "4a", 0, 0.1012, 0.3018], ["Ag", "4a", 0, 0.4243, 0.2148], ["Ca", "4a", 0, 0.2411, 0.612], ["Br", "4a", 0, 0.0808, 0.5909], ["Br", "4a", 0, 0.2381, 0.9763], ["Br", "4a", 0, 0.2676, 0.254], ["Br", "4a", 0, 0.4006, 0.6473], ["Br", "4a", 0, 0.4953, 0.3785]], "relaxed_in": "r²SCAN+rVV10", "starting_structure": "a calculated one from the Alexandria database"}, "ground_state": {"method": "r²SCAN+rVV10", "program": "dft", "energy_above_hull_meV_per_atom": 47, "magnetic_order": "none"}, "notes_on_the_results": {"notes": ["Without the coupling, neither edge is a threefold level that lies clear of the other bands, so no split-off energy is given.", "Spins at the valence edge: the band's two branches lie within 1 meV of each other. Near Γ they part by 2αk, with a linear coefficient α of 0.09 eV Å along [1 0 0] and next to nothing across it. The spins keep mostly to one axis, along [0 1 0]. Their component along it makes up 99% of their squared length, with each direction of k weighted by its splitting squared. Rashba's pattern makes up 43% of the spins' squared length, with the same weights.", "Spins at the conduction edge: the band's two branches lie within 1 meV of each other. Near Γ they have no splitting that is linear in k, or one with a coefficient under 0.05 eV Å. The fit gives about 0.026, which is too small to be resolved here.", "The remaining notes are on the crystal's structure and ground state.", "The crystal's relaxation moved far from the starting structure."]}, "run_times": {"this_property": ["r²SCAN single point, 2 runs (18 atoms): 12 s (20 k-points) and 44 s (96 k-points) on 4 vCPUs (Intel Xeon).", "r²SCAN single point with band energies (18 atoms, 20 k-points, bands at 54 k-points): 22 s on 16 vCPUs (Intel Xeon).", "r²SCAN single point with band energies (18 atoms, 20 k-points, bands at 5 k-points): 19 s on 4 vCPUs (Intel Xeon).", "r²SCAN+SOC single point with band energies (18 atoms, 20 k-points, with a search for the band edges over many further k-points): 1.9 min on 16 vCPUs (Intel Xeon).", "Together these used 41 vCPU-minutes."]}}